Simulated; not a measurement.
{"formula": "CaAgBi", "space_group": "P6_3mc", "property": "point defect", "of": {"defect": "interstitial H"}, "method": {"name": "r²SCAN+rVV10 supercell at one k-point, searched from several starting structures in PBEsol, corrected for its size, and set against HSE06's band edges", "program": "VASP 6.6.1, with our DFT code for the band edges and the permittivity, and pydefect 0.10.1 for the correction", "known_error": "Hydrogen's levels were 0.07 eV from measured ones on average in eight semiconductors; formation energies were 0.5 eV off for Schottky and Frenkel pairs, nearly all in halides, and a like calculation of neutral oxygen vacancies was 0.8 eV off; those tests had no host whose gap r²SCAN closes."}, "notes": ["H₂ is taken as no richer than at 1000 K and 1 bar, and all else is at 0 K."], "caution": "Some of these results are doubtful; see the notes after them.", "values": {"host_band_gap_eV": 0.13, "stable_charges": [0, -1], "transition_levels": [{"charges": "0/-1", "above_valence_band_eV": 0.0, "below_conduction_band_eV": 0.12, "kind": "shallow acceptor"}], "formation_energy_with_fermi_level_at_valence_band_top_eV": {"+1": 1.99, "0": 1.39, "-1": 1.39}, "formation_energy_with_fermi_level_in_mid_gap_eV": 1.33, "growth_for_these_energies": {"favours_the_defect": "most", "chemical_potentials_from_elements_at_0_K_eV": {"H": -0.71}, "in_equilibrium_with": ["H₂ gas at 1000 K and 1 bar"]}}, "structure": {"cell": {"a": 4.826, "c": 7.761}, "sites": [["Ca", "2a", 0, 0, 0], ["Ag", "2b", "1/3", "2/3", 0.1828], ["Bi", "2b", "1/3", "2/3", 0.7842]], "relaxed_in": "r²SCAN+rVV10", "starting_structure": "a calculated one from the Materials Project"}, "ground_state": {"method": "r²SCAN+rVV10", "program": "our DFT code", "energy_above_hull_meV_per_atom": 0, "magnetic_order": "none"}, "notes_on_the_results": {"notes": ["Charges from +1 to −1 were calculated, in a supercell of 48 atoms whose images lie 9.7 Å apart. There, at one mean-value k-point, away from Γ, VASP relaxed ten defect structures with PBEsol, and then, with r²SCAN+rVV10, the best at each charge that the defect held. A relaxation stops, often at its first step in the second functional, once it is predicted to gain under 4 meV more in the first or 8 meV in the second, and that gain is counted. One that runs out of steps may have up to 50 meV left. The size correction (after Kumagai and Oba) uses a static permittivity of 27 to 34 by axis, from our DFT code's perturbation theory with r²SCAN. That functional gives this crystal a direct gap of only 0.12 eV, so the permittivity is a rough one, from a coarse k-mesh that avoids the points of high symmetry.", "Aligned by the mean electrostatic potential, HSE06's valence-band top lies 0.10 eV below r²SCAN+rVV10's, and its conduction-band bottom 0.06 eV below r²SCAN+rVV10's, whose gap is 0.09 eV with the supercell's settings. Spin–orbit coupling is left out, and may narrow that gap by up to about 1 eV. Unless it is said below, a deep level stays put while those edges move, so its depth changes by that edge's shift.", "The level (0/−1) is shallow: no deeper state of its hole was found by a search that began in PBEsol, and a hydrogen-like model with a calculated band mass of 0.26 free-electron masses binds it by under 0.01 eV. No positive state was found to be stable in the gap (though the crossing (+1/−1) lies only 0.30 eV inside the valence band).", "At a charge of −1, it has 1 Ag at 1.78 Å and 3 Ca at 2.37 to 2.39 Å, and one Bi atom has moved 0.8 Å away from it.", "At a charge of +1 it or the atoms near it can rearrange, but the best such structure that was found misses being stable by 0.60 eV where it comes nearest: it has 1 Ag at 1.89 Å and 1 Bi at 2.03 Å.", "Only its likeliest places were calculated, so a lower one may have been missed. With so narrow a gap in r²SCAN the bands are far from parabolic, so the band mass is rough, and so is a shallow level's depth. Only the nearest neighbours are listed, so longer bonds may be left out.", "The remaining notes are on the crystal's structure and ground state.", "In r²SCAN+rVV10, a gap as narrow as this crystal's is often half the real one, or less.", "Spin–orbit coupling takes the ground state's density of states at the Fermi level from 0.00 to 0.04 per eV per atom."]}, "run_times": {"this_property": ["Our DFT code, r²SCAN single point, 2 runs (6 atoms): 6 s (75 k-points) and 9 s (320 k-points) on 4 vCPUs (AMD EPYC).", "Our DFT code, r²SCAN single point with band energies, 6 runs (6 atoms): from 9 s (196 k-points, bands at 3 k-points) to 20 s (196 k-points, bands at 88 k-points) on 4 vCPUs (AMD EPYC), summing to 73 s.", "Our DFT code, HSE06 single point with band energies, 4 runs (6 atoms, 144 k-points): from 43 s (bands at 2 k-points) to 2.6 min (bands at 13 k-points) on 16 vCPUs (AMD EPYC), summing to 8.4 min.", "Our DFT code, r²SCAN DFPT permittivity and Born charges with their ground state (6 atoms, 75 k-points): 3.6 min on 4 vCPUs (AMD EPYC).", "Our DFT code, r²SCAN DFPT Γ-point phonons with their ground state (6 atoms, 75 k-points): 12 min on 4 vCPUs (AMD EPYC).", "pydefect, finite-size charge corrections, 10 runs: 2 to 3 s each on 4 vCPUs, summing to 28 s.", "Its runs, timed or not, include those on the perfect crystal, and any on an element, but not those behind its hull of competing phases."]}}